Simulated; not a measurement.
{"formula": "LaY11", "space_group": "P6/mmm", "property": "relaxed structure and formation energy", "method": {"name": "r²SCAN", "program": "dft", "known_error": "On alloys and other crystals with few anions or none in our tests, it missed measured formation enthalpies by 0.05 eV per atom and volumes by 1.5% on average. Its competing phases and elements may have used any of our builds. Put on one zero, their energies agreed within 0.13 meV per atom in nine of ten, but about one magnetic run in fifty ended in another state."}, "notes": ["A learned potential took the relaxation's first steps, and DFT finished it. No distortion of lower symmetry was looked for, except any that an order of spins or orbitals brings, so the crystal may be unstable against one.", "The hull is built from a list of measured and predicted phases of these elements, in the same method. Most of those were relaxed by a learned potential and then loosely by DFT, which in a few left the potential's cell as it was.", "In our tests the cohesive energies of 22 transition metals missed by 0.4 eV per atom on average, and a compound carries its elements' errors in proportion.", "The states at the Fermi level are averaged over about 0.1 eV.", "A label such as Y1 counts that element's sites, in the structure's order.", "The formation energy is relative to double hcp La and hcp Y (ferromagnetic in r²SCAN, unlike the real metal; the moments lower that metal by about 40 meV per Y atom).", "Our list of phases has no other structure of this formula, so none was compared.", "r²SCAN can give a metal moments that are too large, or that the real one lacks, and can choose the wrong order."], "caution": "Some of these results are doubtful; see the notes after them.", "values": {"formation_energy_eV_per_atom": 0.058, "energy_above_hull_meV_per_atom": 58, "cohesive_energy_eV_per_atom": 4.05, "band_gap_eV": 0.0, "states_at_fermi_level_per_eV_per_atom": 1.08, "unenhanced_sommerfeld_coefficient_mJ_per_K2_per_mol_of_atoms": 2.55, "density_g_per_cm3": 4.54, "volume_Å3_per_atom": 34.02, "magnetic_order": "antiferromagnetic", "kind_of_order_is_decided_in_this_method": true, "net_moment_μB_per_formula_unit": 0.0, "dimensions_of_bonding": 3, "is_polar": false, "nearest_neighbours_Å": {"Y–Y": 3.32, "La–La": 3.57}, "neighbours": {"La": "2 La at 3.57 Å (180° apart) and 12 Y at 3.97 Å", "Y1": "11 Y (3 at 3.32 and 8 at 3.57 Å)", "Y2": "12 Y (2 at 3.32, 2 at 3.57 and 8 at 3.67 Å) [cuboctahedron]", "Y3": "10 Y (2 at 3.55, 4 at 3.57 and 4 at 3.67 Å) and 2 La at 3.97 Å [anticuboctahedron]"}, "lowest_mixture_of_other_formulas": [{"formula": "Y", "share_of_atoms": 0.917}, {"formula": "La", "share_of_atoms": 0.083}], "energy_above_that_mixture_meV_per_atom": 58}, "structure": {"cell": {"a": 11.494, "c": 3.568}, "sites": [["La", "1a", 0, 0, 0], ["Y", "2c", "1/3", "2/3", 0], ["Y", "3f", 0.5, 0, 0], ["Y", "6m", 0.1781, 0.3562, 0.5]], "relaxed_in": "r²SCAN", "before_relaxation": {"source": "a calculated one from the Alexandria database", "space_group": "P6/mmm", "cell": {"a": 11.355, "c": 3.548}, "sites": [["La", "1a", 0, 0, 0], ["Y", "2c", "1/3", "2/3", 0], ["Y", "3f", 0.5, 0, 0], ["Y", "6m", 0.1783, 0.3566, 0.5]]}}, "notes_on_the_results": {"notes": ["The relaxed crystal is itself among the listed phases, one from Alexandria.", "In its magnetic order, a distortion shifts atoms by up to 0.02 Å, which is averaged out in the structure that is given."]}, "run_times": {"relaxation_and_ground_state": ["The learned potential PET-MAD, first guess at the structure, which DFT may not use (12 atoms): 12 s on 4 vCPUs (AMD EPYC).", "r²SCAN single point, 8 runs (12 atoms): from 13 s (176 k-points, light settings) to 51 s (192 k-points, spin-polarised, light settings) on 4 vCPUs (AMD EPYC), summing to 5.1 min.", "r²SCAN single point, 8 runs (spin-polarised): from 26 s (24 atoms, 96 k-points, light settings) to 84 s (12 atoms, 176 k-points, light settings) on 16 vCPUs (AMD EPYC), summing to 6.9 min.", "r²SCAN relaxation, 2 runs (12 atoms, 176 k-points, spin-polarised, 4 steps): 37 to 62 s each on 16 vCPUs (AMD EPYC).", "r²SCAN single point with band energies (12 atoms, 210 k-points, bands at 117 k-points, spin-polarised): 76 s on 16 vCPUs (AMD EPYC).", "Together these used 3.0 vCPU-hours."]}}